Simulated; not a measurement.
{"material": "Pb(001) on Re-ended ReB₂(0001) (rhenium diboride structure)", "family": "metal films on borides", "design": {"metal": "Pb(001)", "substrate": "ReB2(0001):Re"}, "interface": "Pb(001) on Re-ended ReB₂(0001) (rhenium diboride structure)", "metal_structure": "fcc", "model": "A clean film on a clean face, at 0 K. It is strained to a common cell with at least six of its atoms to a layer, and never to a smaller one or a multiple of that, even where the two lattices match, so it usually meets the face at many different sites. The work of adhesion is the work to part them, or twice the metal's surface energy if that is less. The contact angle follows from it by the Young–Dupré equation.", "method": "r²SCAN+rVV10 with PAW at 450 eV, in the DFT code. The learned potential PET-MAD searched for the face's reconstruction and the film's placing, and DFT relaxed the lowest that it found, with the ceramic's lower half held and the film's outer layers rigid. There is no dipole correction. Each material's crystal and surface energy, and an insulator's band edges, were calculated once beforehand, and aren't among this design's timed runs.", "check_against_measurements": {"summary": "The work of adhesion was compared with published wetting, mostly read at second hand (Samsonov 1973, Passerone 2006 and 2007, and others). Nearly all is of liquid drops, whose works were divided by 0.78, the median ratio of the liquids' measured tensions to the calculated surface energies. On 18 pairs, changes were 1.21 J/m² off, against 1.36 for predicting none. All 18 were calculated to wet fully, though 13 were measured at over 90°, perhaps on oxidised faces. Each value is then twice the metal's surface energy, whatever the substrate. With one disputed pair, Cu on TiB₂, the method is no better than predicting no change. The height is unchecked. Those pairs are all on TiB₂, ZrB₂ and HfB₂, so the other borides are unchecked, as are films of Sb, Bi and compounds.", "properties": {"work of adhesion": {"bar": "missed, with an error in a change of 1.21 J/m² where at most 0.45 was allowed, and 55% of signs right where 80% were needed", "least_change_taken_as_resolved": "1.3 J/m²"}}}, "warnings": ["This face's ending names its highest atoms, or an ionic crystal's highest cation, which needn't make up its whole outer plane."], "work_of_adhesion_J_per_m2": 0.93, "work_to_part_J_per_m2": 2.29, "work_to_part_before_sides_relax_J_per_m2": 2.6, "work_to_part_by_PET_MAD_J_per_m2": 2.37, "given_back_as_sides_relax_J_per_m2": {"film": 0.28, "ceramic": 0.03}, "contact_angle_degrees": 0, "metal_surface_energy_J_per_m2": 0.47, "ceramic_surface_energy_mean_of_both_faces_J_per_m2": 4.27, "first_layer_above_highest_ceramic_atom_angstrom": 2.43, "first_layer_to_nearest_ceramic_atom": {"Pb–Re": {"least_angstrom": 2.84, "mean_angstrom": 2.86, "film_atoms": 7, "film_atoms_near_the_least": 7, "near_means_within_angstrom": 0.35}, "Pb–B": {"least_angstrom": 3.83, "mean_angstrom": 3.97, "film_atoms": 7, "film_atoms_near_the_least": 7, "near_means_within_angstrom": 0.35}}, "in_the_top_angstrom_of_a_cell_of_the_bare_face": "1 Re", "area_angstrom2": 87.2, "film_principal_strains": [0.0507, -0.0335], "angle_as_laid_between_film_shortest_in_plane_bond_and_face_shortest_repeat_degrees": 12.2, "k_mesh": [4, 2, 1], "crystals": ["ReB₂ is indexed in P63/mmc, with a = 2.897 Å, c = 7.457 Å, as DFT relaxed it. It started from the Crystallography Open Database's entry 2310090, which PET-MAD relaxed first."], "structure_relaxed_by_PET_MAD": {"cell_angstrom": [[5.794, -5.018, 0.0], [5.794, 10.036, 0.0], [0.0, 0.0, 34.09]], "elements": ["Re", "Re", "Re", "Re", "Re", "Re", "Re", "Re", "Re", "Re", "Re", "Re", "B", "B", "B", "B", "B", "B", "B", "B", "B", "B", "B", "B", "B", "B", "B", "B", "B", "B", "B", "B", "B", "B", "B", "B", "Re", "Re", "Re", "Re", "Re", "Re", "Re", "Re", "Re", "Re", "Re", "Re", "B", "B", "B", "B", "B", "B", "B", "B", "B", "B", "B", "B", "B", "B", "B", "B", "B", "B", "B", "B", "B", "B", "B", "B", "Re", "Re", "Re", "Re", "Re", "Re", "Re", "Re", "Re", "Re", "Re", "Re", "B", "B", "B", "B", "B", "B", "B", "B", "B", "B", "B", "B", "B", "B", "B", "B", "B", "B", "B", "B", "B", "B", "B", "B", "Re", "Re", "Re", "Re", "Re", "Re", "Re", "Re", "Re", "Re", "Re", "Re", "B", "B", "B", "B", "B", "B", "B", "B", "B", "B", "B", "B", "B", "B", "B", "B", "B", "B", "B", "B", "B", "B", "B", "B", "Pb", "Pb", "Pb", "Pb", "Pb", "Pb", "Pb", "Pb", "Pb", "Pb", "Pb", "Pb", "Pb", "Pb", "Pb", "Pb", "Pb", "Pb", "Pb", "Pb", "Pb", "Pb", "Pb", "Pb", "Pb", "Pb", "Pb", "Pb"], "positions_angstrom": [[8.684, 1.678, 18.298], [5.803, 6.66, 18.294], [7.208, -0.87, 18.28], [4.322, 4.171, 18.302], [7.246, 4.174, 18.297], [5.779, -3.342, 18.301], [2.912, 1.667, 18.304], [5.836, 1.688, 18.29], [10.163, 4.178, 18.306], [1.48, -0.816, 18.3], [4.352, -0.844, 18.298], [8.656, 6.664, 18.284], [7.248, 0.823, 16.867], [4.34, 5.845, 16.872], [5.78, -1.687, 16.85], [2.887, 3.337, 16.862], [5.788, 3.346, 16.865], [10.132, 5.848, 16.868], [1.447, 0.84, 16.871], [4.358, 0.835, 16.876], [8.7, 3.342, 16.871], [5.807, 8.355, 16.882], [2.898, -1.684, 16.87], [7.233, 5.84, 16.85], [8.695, 1.667, 16.146], [5.79, 6.686, 16.145], [7.238, -0.844, 16.14], [4.339, 4.177, 16.147], [7.243, 4.176, 16.141], [5.789, -3.353, 16.146], [2.899, 1.67, 16.148], [5.796, 1.669, 16.149], [10.144, 4.176, 16.152], [1.451, -0.839, 16.152], [4.343, -0.84, 16.144], [8.687, 6.683, 16.143], [7.244, 0.832, 14.627], [4.345, 5.85, 14.629], [5.792, -1.678, 14.623], [2.896, 3.342, 14.626], [5.793, 3.342, 14.627], [10.139, 5.85, 14.627], [1.449, 0.834, 14.631], [4.348, 0.834, 14.632], [8.695, 3.342, 14.631], [5.797, 8.361, 14.634], [2.897, -1.676, 14.628], [7.241, 5.85, 14.622], [8.691, 1.67, 13.112], [5.793, 6.689, 13.111], [7.242, -0.839, 13.11], [4.345, 4.179, 13.111], [7.242, 4.178, 13.11], [5.793, -3.349, 13.111], [2.896, 1.67, 13.112], [5.794, 1.67, 13.112], [10.14, 4.179, 13.113], [1.448, -0.839, 13.113], [4.344, -0.838, 13.111], [8.691, 6.688, 13.11], [7.241, 0.835, 12.396], [4.344, 5.853, 12.397], [5.792, -1.675, 12.395], [2.895, 3.344, 12.396], [5.793, 3.343, 12.396], [10.138, 5.852, 12.396], [1.447, 0.834, 12.398], [4.344, 0.835, 12.398], [8.69, 3.343, 12.398], [5.793, 8.362, 12.399], [2.895, -1.674, 12.397], [7.241, 5.853, 12.394], [8.692, 1.673, 10.878], [5.794, 6.691, 10.878], [7.243, -0.836, 10.878], [4.346, 4.182, 10.878], [7.243, 4.182, 10.878], [5.794, -3.346, 10.878], [2.897, 1.673, 10.878], [5.794, 1.673, 10.878], [10.14, 4.182, 10.878], [1.449, -0.836, 10.878], [4.346, -0.836, 10.878], [8.692, 6.691, 10.878], [7.243, 0.836, 9.368], [4.346, 5.854, 9.368], [5.795, -1.673, 9.368], [2.898, 3.345, 9.368], [5.795, 3.345, 9.368], [10.141, 5.854, 9.368], [1.449, 0.836, 9.368], [4.346, 0.836, 9.368], [8.692, 3.345, 9.368], [5.795, 8.363, 9.368], [2.898, -1.673, 9.368], [7.243, 5.854, 9.368], [8.692, 1.672, 8.676], [5.795, 6.69, 8.676], [7.244, -0.837, 8.676], [4.346, 4.182, 8.676], [7.244, 4.182, 8.676], [5.795, -3.346, 8.676], [2.898, 1.672, 8.676], [5.795, 1.672, 8.676], [10.141, 4.182, 8.676], [1.449, -0.837, 8.676], [4.346, -0.837, 8.676], [8.692, 6.69, 8.676], [7.244, 0.836, 7.167], [4.347, 5.854, 7.167], [5.795, -1.673, 7.167], [2.898, 3.345, 7.167], [5.795, 3.345, 7.167], [10.141, 5.854, 7.167], [1.45, 0.836, 7.167], [4.347, 0.836, 7.167], [8.693, 3.345, 7.167], [5.795, 8.363, 7.167], [2.898, -1.673, 7.167], [7.244, 5.854, 7.167], [7.244, 2.508, 5.5], [4.347, 7.526, 5.5], [5.795, -0.001, 5.5], [2.898, 5.017, 5.5], [5.795, 5.017, 5.5], [4.347, -2.51, 5.5], [1.45, 2.508, 5.5], [4.347, 2.508, 5.5], [8.693, 5.017, 5.5], [0.001, -0.001, 5.5], [2.898, -0.001, 5.5], [7.244, 7.526, 5.5], [5.796, 1.672, 5.547], [8.693, 1.672, 5.547], [4.347, -0.837, 5.547], [7.244, -0.837, 5.547], [4.347, 4.181, 5.547], [8.693, 6.69, 5.547], [5.796, -3.346, 5.547], [2.898, 1.672, 5.547], [7.244, 4.181, 5.547], [10.142, 4.181, 5.547], [1.45, -0.837, 5.547], [5.796, 6.69, 5.547], [16.204, 5.902, 20.716], [12.999, 6.451, 20.769], [15.624, 2.436, 20.715], [17.325, 9.736, 20.736], [14.076, 10.091, 20.712], [17.745, 13.195, 20.719], [20.313, 8.537, 20.737], [16.165, 3.994, 23.507], [12.845, 4.65, 23.521], [9.54, 5.459, 23.536], [16.967, 7.53, 23.533], [13.682, 8.363, 23.528], [17.825, 11.183, 23.564], [14.484, 11.881, 23.528], [14.956, 6.147, 26.113], [11.645, 6.864, 26.113], [14.128, 2.563, 26.113], [15.784, 9.732, 26.113], [12.473, 10.448, 26.113], [16.612, 13.316, 26.113], [19.095, 9.015, 26.113], [16.198, 3.996, 28.59], [12.887, 4.713, 28.59], [9.576, 5.43, 28.59], [17.026, 7.581, 28.59], [13.714, 8.298, 28.59], [17.853, 11.165, 28.59], [14.542, 11.882, 28.59]]}, "structure_relaxed_by_DFT": {"cell_angstrom": [[5.794, -5.018, 0.0], [5.794, 10.036, 0.0], [0.0, 0.0, 34.09]], "elements": ["Re", "Re", "Re", "Re", "Re", "Re", "Re", "Re", "Re", "Re", "Re", "Re", "B", "B", "B", "B", "B", "B", "B", "B", "B", "B", "B", "B", "B", "B", "B", "B", "B", "B", "B", "B", "B", "B", "B", "B", "Re", "Re", "Re", "Re", "Re", "Re", "Re", "Re", "Re", "Re", "Re", "Re", "B", "B", "B", "B", "B", "B", "B", "B", "B", "B", "B", "B", "B", "B", "B", "B", "B", "B", "B", "B", "B", "B", "B", "B", "Re", "Re", "Re", "Re", "Re", "Re", "Re", "Re", "Re", "Re", "Re", "Re", "B", "B", "B", "B", "B", "B", "B", "B", "B", "B", "B", "B", "B", "B", "B", "B", "B", "B", "B", "B", "B", "B", "B", "B", "Re", "Re", "Re", "Re", "Re", "Re", "Re", "Re", "Re", "Re", "Re", "Re", "B", "B", "B", "B", "B", "B", "B", "B", "B", "B", "B", "B", "B", "B", "B", "B", "B", "B", "B", "B", "B", "B", "B", "B", "Pb", "Pb", "Pb", "Pb", "Pb", "Pb", "Pb", "Pb", "Pb", "Pb", "Pb", "Pb", "Pb", "Pb", "Pb", "Pb", "Pb", "Pb", "Pb", "Pb", "Pb", "Pb", "Pb", "Pb", "Pb", "Pb", "Pb", "Pb"], "positions_angstrom": [[8.677, 1.687, 18.277], [5.798, 6.657, 18.273], [7.236, -0.862, 18.264], [4.33, 4.172, 18.274], [7.244, 4.17, 18.279], [5.778, -3.353, 18.276], [2.918, 1.666, 18.284], [5.834, 1.7, 18.266], [10.174, 4.191, 18.279], [1.467, -0.8, 18.274], [4.337, -0.85, 18.276], [8.672, 6.681, 18.261], [7.252, 0.822, 16.853], [4.338, 5.85, 16.858], [5.783, -1.679, 16.849], [2.892, 3.34, 16.852], [5.79, 3.356, 16.846], [10.131, 5.856, 16.851], [1.451, 0.851, 16.85], [4.361, 0.833, 16.861], [8.705, 3.35, 16.856], [5.809, 8.353, 16.864], [2.896, -1.678, 16.853], [7.235, 5.846, 16.845], [8.695, 1.672, 16.127], [5.79, 6.687, 16.128], [7.239, -0.843, 16.129], [4.34, 4.18, 16.131], [7.247, 4.177, 16.125], [5.79, -3.348, 16.127], [2.905, 1.669, 16.131], [5.798, 1.669, 16.131], [10.148, 4.177, 16.135], [1.451, -0.837, 16.131], [4.345, -0.837, 16.126], [8.686, 6.687, 16.128], [7.25, 0.829, 14.607], [4.346, 5.849, 14.606], [5.791, -1.678, 14.603], [2.894, 3.344, 14.604], [5.794, 3.35, 14.606], [10.137, 5.856, 14.604], [1.449, 0.841, 14.609], [4.351, 0.833, 14.611], [8.696, 3.346, 14.61], [5.801, 8.359, 14.612], [2.902, -1.678, 14.605], [7.238, 5.85, 14.602], [8.693, 1.672, 13.103], [5.794, 6.69, 13.102], [7.242, -0.838, 13.102], [4.344, 4.181, 13.102], [7.242, 4.181, 13.102], [5.792, -3.346, 13.102], [2.897, 1.673, 13.104], [5.797, 1.674, 13.106], [10.142, 4.182, 13.105], [1.451, -0.835, 13.105], [4.346, -0.838, 13.102], [8.689, 6.69, 13.103], [7.244, 0.836, 12.374], [4.346, 5.854, 12.373], [5.794, -1.674, 12.372], [2.897, 3.344, 12.373], [5.795, 3.345, 12.374], [10.14, 5.853, 12.373], [1.45, 0.836, 12.376], [4.347, 0.836, 12.376], [8.693, 3.345, 12.376], [5.796, 8.364, 12.376], [2.897, -1.673, 12.373], [7.242, 5.853, 12.372], [8.692, 1.673, 10.878], [5.794, 6.691, 10.878], [7.243, -0.836, 10.878], [4.346, 4.182, 10.878], [7.243, 4.182, 10.878], [5.794, -3.346, 10.878], [2.897, 1.673, 10.878], [5.794, 1.673, 10.878], [10.14, 4.182, 10.878], [1.449, -0.836, 10.878], [4.346, -0.836, 10.878], [8.692, 6.691, 10.878], [7.243, 0.836, 9.368], [4.346, 5.854, 9.368], [5.795, -1.673, 9.368], [2.898, 3.345, 9.368], [5.795, 3.345, 9.368], [10.141, 5.854, 9.368], [1.449, 0.836, 9.368], [4.346, 0.836, 9.368], [8.692, 3.345, 9.368], [5.795, 8.363, 9.368], [2.898, -1.673, 9.368], [7.243, 5.854, 9.368], [8.692, 1.672, 8.676], [5.795, 6.69, 8.676], [7.244, -0.837, 8.676], [4.346, 4.182, 8.676], [7.244, 4.182, 8.676], [5.795, -3.346, 8.676], [2.898, 1.672, 8.676], [5.795, 1.672, 8.676], [10.141, 4.182, 8.676], [1.449, -0.837, 8.676], [4.346, -0.837, 8.676], [8.692, 6.69, 8.676], [7.244, 0.836, 7.167], [4.347, 5.854, 7.167], [5.795, -1.673, 7.167], [2.898, 3.345, 7.167], [5.795, 3.345, 7.167], [10.141, 5.854, 7.167], [1.45, 0.836, 7.167], [4.347, 0.836, 7.167], [8.693, 3.345, 7.167], [5.795, 8.363, 7.167], [2.898, -1.673, 7.167], [7.244, 5.854, 7.167], [7.244, 2.508, 5.5], [4.347, 7.526, 5.5], [5.795, -0.001, 5.5], [2.898, 5.017, 5.5], [5.795, 5.017, 5.5], [4.347, -2.51, 5.5], [1.45, 2.508, 5.5], [4.347, 2.508, 5.5], [8.693, 5.017, 5.5], [0.001, -0.001, 5.5], [2.898, -0.001, 5.5], [7.244, 7.526, 5.5], [5.796, 1.672, 5.547], [8.693, 1.672, 5.547], [4.347, -0.837, 5.547], [7.244, -0.837, 5.547], [4.347, 4.181, 5.547], [8.693, 6.69, 5.547], [5.796, -3.346, 5.547], [2.898, 1.672, 5.547], [7.244, 4.181, 5.547], [10.142, 4.181, 5.547], [1.45, -0.837, 5.547], [5.796, 6.69, 5.547], [16.233, 5.755, 20.679], [13.028, 6.544, 20.744], [15.672, 2.436, 20.713], [17.334, 9.693, 20.733], [14.075, 10.168, 20.707], [17.908, 13.073, 20.703], [20.368, 8.523, 20.708], [16.166, 4.022, 23.546], [12.794, 4.656, 23.441], [9.532, 5.456, 23.347], [16.926, 7.469, 23.323], [13.727, 8.427, 23.446], [17.857, 11.275, 23.521], [14.453, 11.864, 23.525], [14.956, 6.167, 25.971], [11.644, 6.884, 25.971], [14.128, 2.583, 25.971], [15.783, 9.752, 25.971], [12.472, 10.469, 25.971], [16.611, 13.336, 25.971], [19.094, 9.035, 25.971], [16.197, 4.017, 28.448], [12.886, 4.734, 28.448], [9.575, 5.45, 28.448], [17.025, 7.601, 28.448], [13.714, 8.318, 28.448], [17.853, 11.186, 28.448], [14.542, 11.902, 28.448]]}, "work_of_adhesion_is_capped": "The calculated work to part is larger than the metal's own work of cohesion, so the work of adhesion is the latter. The work to part is the interface's, and a margin of under about 0.1 J/m² doesn't settle which would break first.", "run_times": ["search of a film's placings with PET-MAD (172 atoms): 113 s on 16 vCPUs (AMD EPYC).", "r²SCAN+rVV10 relaxation of a slab, 5 runs (28 to 172 atoms): 56 to 758 s each on 16 vCPUs (Intel Xeon)."]}